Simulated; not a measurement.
{"formula": "Ag3SiSe4", "space_group": "I-42m", "property": "surface energy and work function", "of": {"face": "(1 0 1)", "terminations": ["half a plane of Ag, with Se at 0.84 Å beneath it as cut", "half a plane of Ag, with Se at 0.84 Å beneath it as cut"]}, "method": {"name": "r²SCAN+rVV10 on a slab", "program": "dft"}, "notes": ["The cut leaves half of one plane on each side, and a face that ends in a whole plane can have very different values.", "The cut breaks 10.6 Ag–Se (2.60 to 2.63 Å) bonds per nm², for the two new faces together.", "The slab's two sides end in the same planes, but their atoms may lie differently, so its energy and stress are their means, and any pair of numbers has one for each.", "The slab is bare and stoichiometric. A learned potential (PET-OMat) chose its cut and starting positions, from which r²SCAN+rVV10 relaxed it, with its middle held."], "caution": "Some of these results are doubtful; see the notes after them.", "values": {"mean_surface_energy_J_per_m2": null, "work_function_eV": null}, "structure": {"cell": {"a": 5.848, "c": 11.513}, "sites": [["Ag", "2a", 0, 0, 0], ["Ag", "4d", 0, 0.5, 0.25], ["Si", "2b", 0, 0, 0.5], ["Se", "8i", 0.2249, 0.2249, 0.3855]], "relaxed_in": "r²SCAN+rVV10", "starting_structure": "a calculated one from the Alexandria database", "slab": {"atoms": 48, "thickness_A": 15.6, "surface_cell": {"a": 7.09, "b": 10.89, "gamma": 102.0}}}, "ground_state": {"method": "r²SCAN+rVV10", "program": "dft", "energy_above_hull_meV_per_atom": 54, "magnetic_order": "none"}, "notes_on_the_results": {"notes": ["More than 3.5 Å below the face, neighbouring atoms move 0.5 Å against each other as the slab relaxes, so it may no longer be a piece of this crystal. So its figures are unreliable, and none is given as a value."], "on_the_method": {"known_error": "None applies, since it gives no value."}}, "run_times": {"this_property": ["The learned potential PET-OMat, first guess at the structure, which DFT may not use (8 atoms): 9 s on 4 vCPUs (AMD EPYC).", "The learned potential PET-OMat, screening and relaxations of candidate slabs, 3 runs (at most 112 atoms): from 48 s (1 face) to 4.2 min (13 faces) on 16 vCPUs (Intel Xeon), summing to 6.4 min.", "r²SCAN+rVV10 relaxation in a fixed cell, 6 runs (cell with vacuum): from 31 s (24 atoms, 49 k-points, 5 steps) to 11 min (48 atoms, 24 k-points, 9 steps) on 16 vCPUs, summing to 17 min.", "r²SCAN+rVV10 single point, 11 runs: from 20 s (8 atoms, 1,024 k-points) to 97 s (48 atoms, 50 k-points, cell with vacuum) on 16 vCPUs (AMD EPYC), summing to 8.9 min.", "Together these used 8.7 vCPU-hours.", "These runs were for 6 cuts of its faces together."]}}